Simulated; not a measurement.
{"formula": "SrMnRhGe2", "space_group": "I-4m2", "property": "Bader charges", "method": {"name": "r²SCAN, with Bader's analysis of the density", "program": "our DFT code", "known_error": "In our tests on over 100 crystals, our DFT code's and VASP's mean charges of an element differed by 0.01 e in the median, and by about 0.3 e at most, in perchlorates, where our DFT code's match a calculation with all the electrons."}, "notes": ["A Bader charge is not an oxidation state: in a salt it's usually smaller, and in an alloy it also counts how the atoms share the space.", "Our own script averages the atoms' charges, and gives any maximum of the density on a bond between two like atoms of a non-metal or metalloid to those atoms.", "Electrons between the atoms, as in an electride, count as an atom's unless the density has a maximum there.", "The remaining notes are on the crystal's structure and ground state.", "r²SCAN can give a metal moments that are too large, or that the real one lacks, and can choose the wrong order."], "caution": "The crystal's structure or ground state is in some doubt; see the notes after the results.", "structure": {"cell": {"a": 4.173, "c": 11.057}, "sites": [["Sr", "2a", 0, 0, 0], ["Mn", "2c", 0, 0.5, 0.25], ["Rh", "2d", 0, 0.5, 0.75], ["Ge", "4e", 0, 0, 0.374]], "relaxed_in": "r²SCAN", "starting_structure": "a calculated one from the Alexandria database"}, "values": {"mean_charges_e": {"Sr": 1.38, "Mn": 0.58, "Rh": -0.76, "Ge": -0.59}, "mean_basin_volumes_Å3": {"Sr": 17.9, "Mn": 13.7, "Rh": 21.3, "Ge": 21.6}}, "ground_state": {"method": "r²SCAN", "program": "our DFT code", "energy_above_hull_meV_per_atom": 53, "magnetic_order": "antiferromagnetic"}, "notes_on_the_results": {"notes": ["The remaining notes are on the crystal's structure and ground state.", "In its magnetic order, a distortion shifts atoms by up to 0.03 Å, which is averaged out in the structure that is given."]}, "run_times": {"this_property": ["Our DFT code, r²SCAN single point with Bader charges (20 atoms, 432 k-points, spin-polarised): 3.3 min on 16 vCPUs (AMD EPYC)."]}}